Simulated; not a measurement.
{"formula": "Y8GaAs3Se4", "space_group": "R-3m", "property": "plasma frequency and Fermi velocity", "method": {"name": "r²SCAN", "program": "The DFT code and BoltzTraP2 26.3.1", "known_error": "In our tests on 28 metals, its plasma frequencies missed the measured ones by 13% in the median and were mostly too high, most of all in the magnets Fe and FeSn, at 1.7 and 2.6 times the measured."}, "notes": ["BoltzTraP2 interpolated the bands from 1024 irreducible k-points. The sums over the Fermi surface are at 300 K, without spin–orbit coupling. The plasma frequency is Drude's, unscreened. All electrons are taken to have one mean free path λ, which isn't calculated. Correlations that make electrons heavier are left out."], "values": {"plasma_frequency_eV": 3.43, "rms_fermi_velocity_1e5_m_per_s": 6.72, "resistivity_times_mean_free_path_1e-16_ohm_m2": 28.1, "lowest_plasma_frequency_eV": 3.36, "highest_plasma_frequency_eV": 3.47, "resistivity_times_mean_free_path_along_best_axis_1e-16_ohm_m2": 27.6, "resistivity_times_mean_free_path_along_worst_axis_1e-16_ohm_m2": 29.3}, "structure": {"cell": {"a": 8.221, "c": 20.206}, "sites": [["Y", "6c", 0, 0, 0.2545], ["Y", "18h", 0.1644, 0.8356, 0.079], ["Ga", "3a", 0, 0, 0], ["As", "9e", 0.5, 0, 0], ["Se", "3b", 0, 0, 0.5], ["Se", "9d", 0.5, 0, 0.5]], "relaxed_in": "r²SCAN", "starting_structure": "a calculated one from the Alexandria database"}, "ground_state": {"method": "r²SCAN", "program": "dft", "energy_above_hull_meV_per_atom": 8, "magnetic_order": "none"}, "notes_on_the_results": {"notes": ["The plasma frequency is 3.47 eV in the ab plane and 3.36 along c, with a root mean square of 3.43. On their own k-mesh, these sums have 0.25 states per eV and atom at the Fermi level.", "The resistivity times λ is 27.6 × 10⁻¹⁶ Ω m² in the ab plane and 29.3 along c, with a harmonic mean of 28.1."]}, "run_times": {"this_property": ["r²SCAN single point with band energies, 9 runs (16 atoms, 5×5×5 k-mesh): from 11 s (bands at 32 k-points) to 1.7 min (bands at 1,024 k-points) on 16 vCPUs (AMD EPYC), summing to 5.9 min.", "BoltzTraP2, band interpolation and Boltzmann transport, 5 runs (16 atoms, 4 bands): from 3 s (32 irreducible k-points) to 7 s (1,024 irreducible k-points) on 4 vCPUs (AMD EPYC), summing to 20 s.", "Together these used 95 vCPU-minutes."]}}